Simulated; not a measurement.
{"formula": "AcTeF", "space_group": "P6_3/mmc", "property": "effective masses", "method": {"name": "r²SCAN+rVV10 without spin–orbit coupling or phonons, as the bare bands' conductivity masses, averaged over each edge's carriers at 300 K", "program": "The DFT code and BoltzTraP2 26.3.1", "known_error": "In our tests against HSE06 with spin–orbit coupling, r²SCAN's mean masses were 8% off for the electrons of 12 semiconductors and 13% off for the holes of nine, which were mostly too light."}, "notes": ["A carrier's mass is the harmonic mean over directions.", "The distance to the next band is the least at one k-point, among the states within 0.1 eV of the edge.", "Spin–orbit coupling on its heavy atoms can change the masses markedly.", "Spin–orbit coupling splits a degenerate valence top, and can make the holes' density-of-states mass lighter.", "The remaining notes are on the crystal's structure and ground state.", "The gap in r²SCAN+rVV10 is typically 20 to 30% too narrow, by our tests.", "With spin–orbit coupling a gap in r²SCAN+rVV10 is usually too narrow, so it needn't be nearer the real one than the gap without."], "values": {"electron_mass_mₑ": 0.32, "electron_masses_by_direction_mₑ": {"in the ab plane": 0.38, "along c": 0.24}, "electron_density_of_states_mass_mₑ": 0.32, "effective_density_of_conduction_states_at_300_K_per_cm3": 4.5e+18, "conduction_bottom_at": "Γ", "distance_to_the_next_conduction_band_eV": 1.79, "hole_mass_mₑ": 1.1, "hole_masses_by_direction_mₑ": {"in the ab plane": 0.99, "along c": 1.2}, "hole_density_of_states_mass_mₑ": 1.7, "effective_density_of_valence_states_at_300_K_per_cm3": 5.4e+19, "valence_top_at": "Γ", "distance_to_the_next_valence_band_eV": 0.0}, "structure": {"cell": {"a": 4.44, "c": 9.213}, "sites": [["Ac", "2c", "1/3", "2/3", 0.25], ["Te", "2a", 0, 0, 0], ["F", "2d", "1/3", "2/3", 0.75]], "relaxed_in": "r²SCAN+rVV10", "starting_structure": "a calculated one from the Alexandria database"}, "ground_state": {"method": "r²SCAN+rVV10", "program": "dft", "energy_above_hull_meV_per_atom": 0, "magnetic_order": "none"}, "notes_on_the_results": {"notes": ["Two bands meet at the valence top, to within 5 meV."]}, "run_times": {"this_property": ["r²SCAN+rVV10 single point with band energies, 4 runs (6 atoms, 75 k-points): from 16 s (bands at 26 k-points) to 22 s (bands at 76 k-points) on 4 vCPUs (Intel Xeon), summing to 77 s.", "r²SCAN+rVV10 single point with band energies, 2 runs (6 atoms, 75 k-points, bands at 320 k-points): 13 to 18 s each on 16 vCPUs (Intel Xeon).", "BoltzTraP2, band interpolation and Boltzmann transport (6 atoms, 5 bands, 208 irreducible k-points): 16 s on 4 vCPUs (Intel Xeon).", "Together these used 14 vCPU-minutes."]}}